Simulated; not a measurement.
{"material": "amorphous SiO₂/largely crystalline HfO₂ with an oxide layer of 75% Y and 25% Li", "family": "dipole layers between amorphous silica and largely crystalline hafnia", "design": {"dopant": "Li", "codopant": "Y", "share": 75}, "added_cations_1e14_per_cm2": {"Li": 1.81, "Y": 5.44}, "method": "Learned potentials made this structure. NEP89 quenched the two films, and PET-MAD relaxed them, and then, with every mass set to 25 u, melted the middle of the stack at 5000 K, held it at 3200 K for 4.5 ps, cooled it to 1400 K in 9 ps and then to 100 K, and relaxed it. r²SCAN at 500 eV (PAW, Γ point, dipole correction) then relaxed it for up to 12 steps, towards 0.12 eV/Å. Atoms tagged 0 stayed where the potentials put them, and those tagged 2 moved as one body. The undoped stacks' and crystalline oxides' values were calculated beforehand in the DFT code, with the same PAW files. A threshold shift is the vacuum step of a blank, which is the same stack with a layer of HfO₂, less this stack's.", "check_against_measurements": "This method missed its check: for six elements, differences between mean shifts were 0.32 V off, where 0.25 was allowed and predicting no change gives 0.44. That supports a large change's direction, and not its size. The other quantities are unchecked. No measured shift was compared for Li. Measured with Y alone, in other stacks: −0.14 V for 0.1 nm of its oxide, and −0.22 V for 0.7 nm (Zheng et al., IEEE Transactions on Electron Devices, 2022).", "limits": "There is no silicon channel, gate metal or fixed charge, and the layer was put at the interface by hand. The potentials have no explicit long-range electrostatics. PET-MAD's energies favour large dipoles more than r²SCAN's do, so it probably exaggerates differences between layers. The slab's free faces can set its gap. The melt's height is fixed by an assumed volume for each oxide, which the added thickness mostly repeats.", "note": "This is one small glass. Its step scatters from glass to glass by 0.6 to 1.2 V, depending on the layer, so only the mean of many is a prediction. A state's shares are as the DFT code divides it among the atoms, and another division would give other shares.", "zero_of_the_shifts": "The blank only adds HfO₂ to HfO₂, which should shift nothing, yet its vacuum step lies 0.26 ± 0.05 V from that of the stack with no layer, for an unknown cause. So the zero of these shifts is unsure by about that much, and those from the blank were mostly more negative than the measured ones.", "threshold_shift_of_all_cells_V": {"mean": -0.529, "standard_error": 0.073, "cells": 128, "mean_from_the_stack_with_no_layer": -0.265}, "r2SCAN": {"vacuum_step_hafnia_less_silica_eV": -0.14, "slab_gap_eV": 4.273, "highest_filled_state_shares": {"Si": 0.0, "O": 0.95, "Hf": 0.05, "Y": 0.0, "Li": 0.0}, "lowest_empty_state_shares": {"Si": 0.09, "O": 0.62, "Hf": 0.14, "Y": 0.14, "Li": 0.01}, "threshold_shift_V": -1.4, "largest_force_left_eV_per_angstrom": 0.11, "dopants": {"Li": {"effective_coordination_number": 3.66, "oxygen_bond_angstrom": 2.002, "share_of_its_oxygens_on_Si": 0.62, "share_of_its_oxygens_on_Hf": 0.5}, "Y": {"effective_coordination_number": 4.99, "oxygen_bond_angstrom": 2.24, "share_of_its_oxygens_on_Si": 0.62, "share_of_its_oxygens_on_Hf": 0.5}}, "Si_O_Si_bridges": 39, "oxygens_on_one_Si": 18, "O_O_bonds": 0}, "structure_from_the_learned_potentials": {"cell_angstrom": [10.5, 10.5, 29.0], "elements": "Si O Si O O O O Si Si Si O Si Si O O O O O Si O O O Si Si O O Si O O Si Si O Si O O O O O Si O O Si O O O O O Si Si O O O O Si Si O O O O O O Si Si O O O O Si O Si O O O Hf Hf O Hf Hf O Hf Hf O O O O O O O O O Hf Hf Hf O O O O O O O Hf Hf Hf Hf O O O O Hf O O O Hf O O Hf O O O O O Hf O O O O O Hf O O O O Hf O Hf Hf Hf Hf O O O O O Hf Y Li Y O Li O O Y Y O Y O Y O O O O O", "tags": "111110010000110110011101010101100001001110000101001011000001110010111011222111211211211111222111121211121212111112122212112122121112111112111221111111111111111111", "positions_angstrom": [[6.41, 6.935, 9.751], [0.57, 1.412, 16.985], [0.658, 3.873, 10.509], [3.902, 3.139, 12.214], [7.031, 0.668, 9.52], [4.228, 0.771, 6.129], [3.615, 0.023, 8.484], [0.581, 6.8, 10.161], [8.544, 1.323, 6.245], [1.654, 8.799, 6.749], [7.317, 7.693, 6.226], [6.32, 3.353, 6.281], [5.397, 3.746, 15.371], [7.345, 3.24, 10.122], [10.498, 6.438, 8.67], [1.865, 4.458, 17.158], [6.8, 5.945, 10.983], [3.289, 8.769, 6.58], [4.272, 9.977, 7.099], [9.998, 1.396, 14.601], [2.862, 9.391, 11.881], [3.215, 6.349, 15.51], [1.027, 1.058, 5.96], [6.438, 2.179, 9.324], [3.034, 5.487, 8.146], [5.094, 2.093, 10.317], [7.544, 6.204, 6.869], [10.048, 7.672, 10.994], [8.376, 9.32, 8.109], [5.23, 2.103, 12.021], [8.48, 3.199, 11.317], [3.107, 3.1, 7.255], [0.102, 6.146, 7.09], [7.594, 2.522, 5.696], [7.888, 10.376, 5.829], [9.717, 3.3, 10.234], [9.104, 5.886, 6.562], [1.35, 9.315, 8.291], [2.41, 2.846, 12.819], [9.522, 0.07, 10.234], [0.701, 5.391, 10.98], [2.081, 4.222, 7.79], [1.308, 1.248, 7.566], [0.946, 4.78, 6.783], [2.177, 1.953, 5.182], [1.342, 2.997, 11.66], [8.712, 1.345, 7.889], [9.331, 0.211, 11.876], [7.343, 9.203, 6.829], [6.665, 4.953, 6.288], [8.723, 1.734, 12.1], [1.139, 9.95, 5.702], [5.127, 0.62, 12.657], [3.421, 6.246, 9.551], [8.544, 0.18, 9.013], [5.803, 9.532, 7.221], [6.145, 2.661, 7.76], [0.892, 7.412, 6.441], [7.179, 6.339, 8.448], [2.024, 3.803, 14.023], [1.591, 3.61, 9.202], [1.876, 0.128, 11.798], [2.012, 0.276, 8.677], [4.918, 3.121, 5.444], [4.785, 7.182, 9.453], [10.025, 1.533, 5.6], [1.859, 0.707, 10.232], [0.408, 0.57, 15.607], [3.795, 5.133, 10.639], [3.613, 2.255, 5.955], [6.809, 8.354, 10.456], [8.379, 9.609, 12.532], [2.022, 9.44, 21.969], [9.028, 7.768, 23.099], [0.289, 5.332, 21.491], [0.14, 8.817, 19.47], [9.006, 2.351, 20.809], [6.832, 2.889, 17.74], [9.037, 4.342, 21.996], [3.678, 5.647, 17.525], [5.588, 7.686, 19.317], [7.279, 6.523, 23.227], [3.769, 3.449, 20.475], [7.223, 0.859, 20.683], [5.526, 1.376, 22.673], [3.876, 0.94, 16.801], [5.154, 7.345, 12.929], [5.349, 5.134, 14.521], [10.124, 4.401, 15.767], [5.502, 1.864, 18.924], [3.769, 0.04, 22.506], [7.27, 0.04, 22.518], [5.525, 7.776, 23.093], [5.584, 9.605, 18.307], [3.924, 5.997, 19.473], [8.64, 3.628, 18.158], [2.153, 1.596, 19.003], [3.78, 8.962, 23.809], [7.3, 1.157, 17.128], [9.029, 1.372, 22.689], [0.512, 0.344, 18.738], [1.422, 5.223, 15.291], [5.312, 7.259, 15.008], [3.789, 5.335, 21.489], [3.787, 8.699, 19.747], [2.027, 1.376, 22.671], [4.944, 4.022, 16.951], [2.017, 6.869, 21.292], [5.503, 2.44, 20.921], [3.862, 0.876, 20.691], [4.271, 9.074, 15.053], [0.189, 5.984, 19.529], [2.04, 2.45, 20.898], [5.539, 4.349, 21.986], [6.97, 3.382, 15.655], [0.268, 0.038, 22.516], [5.519, 6.868, 21.287], [3.778, 6.521, 23.23], [4.57, 2.52, 14.73], [0.274, 8.958, 23.818], [10.471, 9.542, 15.975], [7.433, 10.399, 18.724], [7.268, 8.961, 23.818], [0.552, 7.006, 15.105], [2.038, 4.346, 21.988], [0.279, 6.517, 23.236], [7.268, 3.385, 20.39], [7.294, 5.332, 21.489], [0.261, 3.43, 20.274], [2.151, 9.644, 18.061], [2.516, 1.225, 12.934], [5.527, 9.441, 21.957], [3.883, 0.585, 14.911], [8.479, 8.93, 17.776], [10.204, 4.705, 17.904], [8.888, 7.47, 19.285], [3.916, 0.192, 18.702], [2.025, 7.772, 23.098], [7.27, 7.5, 14.709], [7.294, 8.641, 19.929], [0.433, 0.918, 20.736], [9.031, 6.865, 21.291], [9.022, 9.436, 21.972], [1.955, 7.908, 19.461], [5.276, 5.122, 12.276], [2.272, 2.377, 17.286], [8.816, 3.136, 14.417], [5.21, 6.986, 17.23], [3.512, 3.304, 10.155], [7.235, 6.132, 19.534], [8.721, 4.271, 12.508], [4.949, 9.103, 11.679], [8.219, 7.542, 12.072], [2.125, 7.043, 17.715], [9.052, 7.89, 15.932], [9.247, 6.402, 17.504], [2.065, 8.455, 15.974], [9.135, 1.082, 19.102], [6.371, 3.093, 12.53], [0.372, 10.475, 12.331], [1.95, 0.156, 15.111], [2.172, 7.209, 9.968]]}, "structure_after_r2SCAN": {"cell_angstrom": [10.5, 10.5, 29.0], "elements": "Si O Si O O O O Si Si Si O Si Si O O O O O Si O O O Si Si O O Si O O Si Si O Si O O O O O Si O O Si O O O O O Si Si O O O O Si Si O O O O O O Si Si O O O O Si O Si O O O Hf Hf O Hf Hf O Hf Hf O O O O O O O O O Hf Hf Hf O O O O O O O Hf Hf Hf Hf O O O O Hf O O O Hf O O Hf O O O O O Hf O O O O O Hf O O O O Hf O Hf Hf Hf Hf O O O O O Hf Y Li Y O Li O O Y Y O Y O Y O O O O O", "tags": "111110010000110110011101010101100001001110000101001011000001110010111011222111211211211111222111121211121212111112122212112122121112111112111221111111111111111111", "positions_angstrom": [[6.414, 6.914, 9.751], [0.663, 1.274, 16.815], [0.64, 3.822, 10.489], [3.941, 3.028, 12.116], [7.044, 0.655, 9.519], [4.228, 0.771, 6.129], [3.615, 0.023, 8.484], [0.568, 6.763, 10.175], [8.544, 1.323, 6.245], [1.654, 8.799, 6.749], [7.317, 7.693, 6.226], [6.32, 3.353, 6.281], [5.511, 3.572, 15.259], [7.346, 3.232, 10.061], [10.498, 6.438, 8.67], [1.958, 4.28, 16.964], [6.83, 5.901, 10.943], [3.289, 8.769, 6.58], [4.272, 9.977, 7.099], [10.082, 1.226, 14.437], [2.853, 9.3, 11.779], [3.321, 6.219, 15.323], [1.027, 1.058, 5.96], [6.442, 2.155, 9.295], [3.034, 5.487, 8.146], [5.087, 2.031, 10.234], [7.544, 6.204, 6.869], [10.041, 7.62, 11.019], [8.376, 9.32, 8.109], [5.253, 1.983, 11.932], [8.45, 3.147, 11.288], [3.107, 3.1, 7.255], [0.102, 6.146, 7.09], [7.594, 2.522, 5.696], [7.888, 10.376, 5.829], [9.702, 3.247, 10.206], [9.104, 5.886, 6.562], [1.35, 9.315, 8.291], [2.458, 2.749, 12.728], [9.539, 0.037, 10.21], [0.685, 5.338, 10.962], [2.081, 4.222, 7.79], [1.308, 1.248, 7.566], [0.946, 4.78, 6.783], [2.177, 1.953, 5.182], [1.331, 2.953, 11.633], [8.712, 1.345, 7.889], [9.353, 0.147, 11.856], [7.343, 9.203, 6.829], [6.665, 4.953, 6.288], [8.759, 1.681, 12.055], [1.139, 9.95, 5.702], [5.142, 0.497, 12.539], [3.414, 6.211, 9.567], [8.544, 0.18, 9.013], [5.803, 9.532, 7.221], [6.145, 2.661, 7.76], [0.892, 7.412, 6.441], [7.179, 6.339, 8.448], [2.163, 3.692, 13.952], [1.585, 3.588, 9.184], [1.884, 0.046, 11.743], [2.012, 0.276, 8.677], [4.918, 3.121, 5.444], [4.778, 7.153, 9.475], [10.025, 1.533, 5.6], [1.854, 0.709, 10.217], [0.492, 0.412, 15.452], [3.799, 5.067, 10.614], [3.613, 2.255, 5.955], [6.796, 8.326, 10.457], [8.389, 9.566, 12.517], [2.085, 9.139, 21.756], [9.091, 7.468, 22.886], [0.352, 5.031, 21.278], [0.196, 8.575, 19.267], [9.082, 2.06, 20.603], [6.932, 2.666, 17.627], [9.101, 4.042, 21.784], [3.756, 5.445, 17.334], [5.657, 7.448, 19.146], [7.342, 6.223, 23.014], [3.835, 3.164, 20.274], [7.29, 0.592, 20.483], [5.59, 1.076, 22.461], [3.923, 0.762, 16.648], [5.151, 7.17, 12.838], [5.476, 4.975, 14.432], [10.217, 4.272, 15.563], [5.561, 1.584, 18.738], [3.832, -0.26, 22.293], [7.334, -0.26, 22.305], [5.589, 7.476, 22.88], [5.64, 9.355, 18.112], [3.978, 5.731, 19.267], [8.779, 3.388, 17.925], [2.22, 1.342, 18.823], [3.844, 8.662, 23.596], [7.362, 0.949, 16.946], [9.092, 1.072, 22.477], [0.572, 0.11, 18.521], [1.503, 5.126, 15.133], [5.392, 7.111, 14.893], [3.852, 5.034, 21.277], [3.846, 8.439, 19.566], [2.091, 1.076, 22.459], [5.027, 3.825, 16.826], [2.08, 6.569, 21.08], [5.57, 2.15, 20.725], [3.928, 0.607, 20.5], [4.389, 8.936, 14.884], [0.282, 5.738, 19.33], [2.104, 2.17, 20.711], [5.602, 4.048, 21.774], [7.074, 3.213, 15.552], [0.331, -0.262, 22.304], [5.582, 6.568, 21.074], [3.842, 6.221, 23.017], [4.693, 2.356, 14.594], [0.337, 8.658, 23.605], [10.554, 9.402, 15.897], [7.484, 10.152, 18.514], [7.331, 8.661, 23.605], [0.642, 6.904, 14.907], [2.101, 4.046, 21.775], [0.342, 6.217, 23.023], [7.33, 3.109, 20.102], [7.357, 5.032, 21.276], [0.329, 3.162, 20.057], [2.222, 9.409, 17.886], [2.546, 1.137, 12.843], [5.591, 9.141, 21.744], [3.961, 0.438, 14.773], [8.517, 8.681, 17.578], [10.318, 4.482, 17.702], [8.955, 7.217, 19.088], [3.985, -0.052, 18.525], [2.088, 7.471, 22.885], [7.372, 7.339, 14.473], [7.362, 8.391, 19.738], [0.47, 0.659, 20.532], [9.095, 6.565, 21.078], [9.085, 9.135, 21.759], [2.005, 7.653, 19.276], [5.341, 4.992, 12.202], [2.38, 2.176, 17.133], [8.898, 2.982, 14.32], [5.305, 6.785, 17.05], [3.514, 3.249, 10.109], [7.302, 5.869, 19.32], [8.7, 4.221, 12.47], [4.928, 8.962, 11.66], [8.197, 7.483, 12.113], [2.192, 6.83, 17.51], [9.158, 7.708, 15.755], [9.361, 6.195, 17.307], [2.155, 8.307, 15.812], [9.191, 0.828, 18.88], [6.428, 2.946, 12.411], [0.392, 10.363, 12.275], [2.025, -0.017, 14.946], [2.163, 7.162, 9.986]]}, "run_times": ["melt and quench of 2 cells with the learned potential PET-MAD, 64 runs (162 atoms): 1,920 to 5,790 s each on 4 vCPUs (AMD EPYC, Intel Xeon).", "r²SCAN relaxation, 128 runs (162 atoms): 92 to 1,271 s each on 16 vCPUs (AMD EPYC, Intel Xeon).", "HSE06 single point, 4 runs (162 atoms): 438 to 804 s each on 16 vCPUs (AMD EPYC, Intel Xeon)."]}